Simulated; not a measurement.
{"formula": "Fr2AgSbI6", "space_group": "Fm-3m", "property": "refractive index and optical absorption", "method": {"name": "r²SCAN+rVV10 by independent particles, moved to HSE06's gap, without excitons, local fields, phonons or spin–orbit coupling", "program": "dft", "known_error": "In our tests on 54 crystals with direct gaps over 1.2 eV, it missed the refractive index measured below the gap by 3% on average, while Abbe numbers were about a quarter too high, and absorption near the edge was often only half the measured."}, "notes": ["The onsets share the error of HSE06's gap. In our tests on 80 compounds of Cu or Ag, HSE06 missed the measured gap by 0.35 eV on average, and was usually too narrow.", "Coordinates of k are in the reciprocal axes of the conventional cell.", "The remaining notes are on the crystal's structure and ground state.", "Nearly all the compounds of Fr from which the hull is built are copies of like elements' compounds, so a missing competing phase is likelier than usual.", "r²SCAN+rVV10 puts Cu's and Ag's filled d levels too high, so such a compound's gap is typically 1 to 2 eV too narrow, and can close."], "caution": "Some of these results are doubtful; see the notes after them.", "values": {"refractive_index_at_long_wavelengths": 2.63, "electronic_permittivity": 6.92, "refractive_index_at_589_nm": 3.74, "abbe_number": null, "onset_of_direct_absorption_at_1_per_μm_eV": 2.01, "onset_above_band_gap_eV": 1.15, "onset_of_direct_absorption_at_10_per_μm_eV": 2.01, "direct_absorption_at_589_nm_per_μm": 23, "efficiency_of_an_ideal_solar_cell_0.5_μm_thick_by_direct_absorption_percent": 7.2}, "structure": {"cell": {"a": 11.932}, "sites": [["Fr", "8c", 0.25, 0.25, 0.25], ["Ag", "4a", 0, 0, 0], ["Sb", "4b", 0.5, 0.5, 0.5], ["I", "24e", 0.2482, 0, 0]], "relaxed_in": "r²SCAN+rVV10", "starting_structure": "a guess, made by putting other elements into another crystal's structure, with its cell estimated from like compounds, by learned potentials and a fit to DFT's volumes"}, "ground_state": {"method": "r²SCAN+rVV10", "program": "dft", "energy_above_hull_meV_per_atom": 11, "magnetic_order": "none"}, "notes_on_the_results": {"notes": ["Every transition is moved up by 0.36 eV, which makes the least direct gap 2.01 eV, as in HSE06. The band gap in HSE06 is 0.86 eV, and without phonons nothing is absorbed between the two.", "The transition across r²SCAN+rVV10's least direct gap, at a point near k = (0.64, 0.53, 0.34), is allowed: its Kane energy 2|p|²/m is 2.18 eV, as a mean over polarisations.", "Up to 9 eV, the mean ε₂, smoothed by 0.1 eV, has peaks of 8.7 at 2.3 eV, 10 at 3.0 eV and 6.6 at 7.3 eV.", "Light of 589 nm lies above the direct gap, so the index there is the real part of a complex one, which we haven't tested and which can change fast with the wavelength. The index doesn't rise from 656 nm to 486, where it is 3.45 and 2.83, so it has no Abbe number.", "Sunlight (AM1.5G) offers 52.1 mA/cm² above the band gap of 0.86 eV, of which a film 500 nm thick on a mirror, with no reflection at its front, absorbs 14.4 by direct transitions. With only the radiative loss of a perfect absorber with that gap, a film's efficiency would be 7.2%. With so indirect a gap a real film also absorbs with a phonon's help, as silicon does, and could be far more efficient.", "Spin–orbit coupling, which is left out, narrows the least direct gap by 0.17 eV, and may move the onsets by as much."]}, "run_times": {"this_property": ["HSE06 single point with band energies (10 atoms, 3×3×3 k-mesh, bands at 4 k-points): 42 s on 32 vCPUs (Intel Xeon).", "HSE06 single point (10 atoms, 3×3×3 k-mesh): 36 s on 16 vCPUs (Intel Xeon).", "r²SCAN+rVV10 single point with independent-particle optics, 2 runs (10 atoms, 5×5×5 k-mesh): 72 s (1 k-point for the optics, 23 empty bands) and 9.1 min (71 empty bands, k·p interpolation between the k-points) on 4 vCPUs (Intel Xeon).", "Together these used 73 vCPU-minutes."]}}